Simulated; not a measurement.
{"title": "Diffusion of Bi through Au, by vacancies", "series": ["Bi in elemental metals, on the host's site", "Guests in Au, on the host's site"], "method": "Plane-wave PAW DFT in our DFT code, in a neutral periodic cell of the ideal crystal, of fixed size, at 0 K, with no zero-point energy or spin–orbit coupling. The learned potential PET-MAD-S 1.6 proposed starting structures, and gives none of the values. r²SCAN relaxed them with quicker settings: a 2×2×2 k-mesh, a smearing of 0.2 eV, coarser grids, larger cores for a host's late metals, and plane waves that fade out around 390 eV. r²SCAN's energies are single points at those structures, on a 6×6×6 mesh (interpolated from a coarser one) with that cutoff at 450 eV and a search for lower electronic and magnetic states, and are extrapolated from a smearing of 0.1 eV to none. PBEsol, RPBE and optB86b-vdW gave single points on the coarse mesh, with spin only where r²SCAN has moments and with those structures stretched to each one's own lattice, and take r²SCAN's correction for the mesh.", "search": "The potential found 3 forms and tried 18 paths between them. r²SCAN then made 4 relaxations, screened the saddles that could matter by single points, and made 4 climbing-image elastic bands, from bent starts. No saddle's vibrations were calculated. The search allows one vacancy, within 5.3 Å of the guest, and at most one host atom on a wrong site, so it leaves out clusters of vacancies. This is diffusion through the perfect lattice, while in a real film grain boundaries are often much faster.", "definitions": "The migration barrier is the highest saddle of the lowest path found on which the guest can travel without end, over the defect's lowest form. The pair has to travel as a whole, so the vacancy must also get round the guest, or leave it and come back. A binding energy is positive where the two attract. The activation energies are the highest saddle over the lone guest on its site, with and without the cost of making the vacancy, and hold at low temperature while few guests are paired. But where a vacancy costs less than the binding energy, most guests on these sites are paired in equilibrium, so the one with equilibrium vacancies counts from the pair, and equals the migration barrier. Clusters aren't allowed for. A guest that prefers another sort of site has to pay that difference too. A removed host atom joins the host. A relaxation volume is by how much the defect would swell a free crystal, and directions are on the conventional cell's three axes.", "known_errors": "Against measurements, the main method's activation energies were 7% off on average (0.23 eV, and at worst 32% too low, for Pt in Pt) for self-diffusion in 9 metals, and 6% off on average (0.22 eV, and at worst 17% too high, for Al in Zr) for 14 solutes in Ni, W, Ti and Zr. Differences between guests in one host were off by 0.28 eV, which is 74% of their mean size, and 10 of the 11 over 0.3 eV had the right sign. That misses our mark for the differences. The barrier wasn't checked apart from the other terms. In tests, a final mesh 1.6 times as dense moved 9 barriers by 0.01 eV on average (0.4% of their size, and 0.03 eV at most), and 21 vacancies' formation energies by 0.03 eV on average (1.4% of their size, and 0.13 eV at most). Cells of twice the size moved 14 barriers by 0.09 eV on average (3.0% of their size, and 0.39 eV at most), and 12 vacancies' formation energies by 0.07 eV on average (2.3% of their size, and 0.29 eV at most). VASP in our DFT code's place moved 7 barriers by 0.01 eV on average (0.3% of their size, and 0.02 eV at most), and 4 vacancies' formation energies by 0.01 eV on average (0.3% of their size, and 0.02 eV at most). The search can miss a lower path or form. Of 53 routes that a test searched again, twice as hard and with other potentials, 4 ended with a saddle or a resting form over 0.1 eV lower, and 2 with one that much higher, by up to 23% of the barrier. Binding energies are less sure in proportion. The denser mesh moved 7 of them by 0.03 eV on average (9% of their size, and 0.06 eV at most), and the larger cells moved 10 by 0.04 eV (10%, and 0.14 eV at most).", "host": {"name": "Au", "structure": "face-centred cubic", "space_group": "Fm-3m (225)", "r²SCAN lattice constants, Å": [4.125, 4.125, 4.125], "r²SCAN bulk modulus, GPa": 154, "supercell": "108 sites, at least 12.37 Å from their images"}, "values": {"migration barrier, eV": {"r²SCAN": 0.47, "PBEsol": 0.64, "RPBE": 0.43, "optB86b-vdW": 0.54}, "vacancy's formation energy, eV": {"r²SCAN": 0.43, "PBEsol": 0.66, "RPBE": 0.29, "optB86b-vdW": 0.61}, "activation energy with equilibrium vacancies, eV": {"r²SCAN": 0.67, "PBEsol": 1.04, "RPBE": 0.54, "optB86b-vdW": 0.93}, "binding energy of the lowest pair, eV": {"r²SCAN": 0.23, "PBEsol": 0.26, "RPBE": 0.18, "optB86b-vdW": 0.22}, "activation energy at a fixed concentration of vacancies, eV": {"r²SCAN": 0.24, "PBEsol": 0.38, "RPBE": 0.25, "optB86b-vdW": 0.32}, "r²SCAN binding energy of a pair 5.05 Å apart, partly with the quicker settings, eV": 0.06, "the path's highest hop that moves the guest": {"in which": "the guest moves 2.39 Å", "its top over the lowest pair, eV": {"r²SCAN": 0.38, "PBEsol": 0.47, "RPBE": 0.39, "optB86b-vdW": 0.41}}, "directions": "That barrier is for travel in all three dimensions.", "agreement": "r²SCAN, PBEsol, RPBE and optB86b-vdW put the migration barrier from 0.43 to 0.64 eV, a spread of 45% of r²SCAN's value."}, "rates": {"about": "Each is log₁₀ of a rate in s⁻¹, as ν exp(−E/kT) with that functional's energy. ν is 1.2 THz, the frequency in a sine-shaped well of the limiting hop's r²SCAN height, length and mass. That leaves out the entropy and the number of equivalent hops, which can add two or more decades, and an error of 0.1 eV is 0.75 decades at 400 °C.", "one pair's passages over the highest saddle": {"100 °C": {"r²SCAN": 5.7, "PBEsol": 3.4, "RPBE": 6.3, "optB86b-vdW": 4.8}, "400 °C": {"r²SCAN": 8.5, "PBEsol": 7.3, "RPBE": 8.9, "optB86b-vdW": 8.0}, "800 °C": {"r²SCAN": 9.8, "PBEsol": 9.1, "RPBE": 10.1, "optB86b-vdW": 9.5}}, "one guest atom's, with equilibrium vacancies": {"100 °C": {"r²SCAN": 3.0, "PBEsol": -2.0, "RPBE": 4.8, "optB86b-vdW": -0.5}, "400 °C": {"r²SCAN": 7.1, "PBEsol": 4.3, "RPBE": 8.0, "optB86b-vdW": 5.1}, "800 °C": {"r²SCAN": 8.9, "PBEsol": 7.2, "RPBE": 9.5, "optB86b-vdW": 7.7}}}, "the lowest form, in r²SCAN": {"form": "The guest is on a site of Au, 0.26 Å from its centre. Empty site: Au (2.7 Å from the guest).", "guest's nearest atoms' distances, Å": {"Au": [2.91, 2.91, 2.91, 2.91, 3.01, 3.01, 3.1, 3.1, 3.1, 3.1, 3.11]}, "guest's Bader charge, e": 0.78, "guest's Bader volume, Å³": 20.8, "guest's moment, μB": 0.0, "relaxation volume, Å³": 3.6, "atoms around the guest (x y z from it, Å)": "Au -1.95 0.17 2.15; Au -1.95 0.17 -2.15; Au 0.17 -1.95 -2.15; Au 0.17 -1.95 2.15; Au 2.30 -1.94 0.00; Au -1.94 2.30 0.00; Au 0.16 2.27 -2.10; Au 0.16 2.27 2.10; Au 2.27 0.16 2.10; Au 2.27 0.16 -2.10; Au 2.20 2.20 0.00"}, "the highest saddle, in r²SCAN": {"on a hop in which": "an atom of Au moves 2.71 Å", "that atom's nearest atoms' distances, Å": {"Au": [2.69, 2.69, 2.69, 2.69, 3.11, 3.12, 3.13, 3.21]}, "guest's nearest atoms' distances, Å": {"Au": [2.92, 2.92, 2.92, 2.95, 3.02, 3.02, 3.08, 3.09, 3.1, 3.1, 3.11, 3.6]}, "guest's Bader charge, e": 0.78, "guest's Bader volume, Å³": 20.2, "guest's moment, μB": 0.0, "relaxation volume, Å³": 6.7, "atoms around the guest (x y z from it, Å)": "Au -2.01 0.12 -2.10; Au 0.17 -1.95 2.16; Au -1.98 0.16 2.14; Au 0.33 -1.93 -2.20; Au 2.32 -1.93 0.03; Au -1.97 2.29 0.00; Au 0.12 2.26 -2.08; Au 2.23 0.17 2.12; Au 0.11 2.27 2.10; Au 2.16 2.22 0.02; Au 2.28 0.20 -2.10"}, "path": {"about": "Energies here are r²SCAN's with the quicker settings, over form A, which is the lowest with the final ones. These hops can be repeated without end, and each round advances the guest by 1.46 Å along [0 1 1] on average.", "forms": {"A": {"energy, eV": 0.0, "form": "The guest is on a site of Au, 0.26 Å from its centre. Empty site: Au (2.7 Å from the guest)."}, "B": {"energy, eV": 0.17, "form": "The guest is on a site of Au, 0.03 Å from its centre. Empty site: Au (5.0 Å from the guest)."}}, "hops": [{"from": "A", "to": "B", "in which": "an atom of Au moves 2.71 Å", "top, eV": 0.42}, {"from": "B", "to": "A", "in which": "an atom of Au moves 2.71 Å", "top, eV": 0.42}, {"from": "A", "to": "A", "in which": "the guest moves 2.39 Å", "top, eV": 0.4}]}, "run_times": ["r²SCAN relaxation of the perfect supercell, in our DFT code (108 atoms): 112 s on 16 vCPUs (AMD EPYC).", "r²SCAN single points at the full cutoff, on the fine mesh with a search for lower electronic states, and on the coarse mesh, in our DFT code, 7 runs (107 to 108 atoms): 39 to 45 s each on one H100.", "single points in PBEsol, RPBE, optB86b-vdW, in our DFT code, 4 runs (107 to 108 atoms): 10 to 24 s each on one H100.", "relaxations of a reference crystal or molecule in each functional, in our DFT code, 4 runs (1 to 6 atoms): 12 to 60 s each on 8 vCPUs (AMD EPYC, Intel Xeon).", "a search for forms and paths with the learned potential PET-MAD-S 1.6, which only proposes structures (107 atoms): 375 s on 8 vCPUs (AMD EPYC).", "a stretch of the search for the lowest path, which is many r²SCAN relaxations and elastic bands, in our DFT code (107 atoms): 68 s on one H100.", "a search for single sites' forms with the learned potential PET-MAD-S 1.6, which only proposes structures, 2 runs (107 to 108 atoms): 83 to 205 s each on 4 vCPUs (AMD EPYC, Intel Xeon).", "r²SCAN relaxations of one site, in our DFT code, 2 runs (107 to 108 atoms): 84 to 144 s each on 8 vCPUs (AMD EPYC, AMD EPYC 9755)."]}